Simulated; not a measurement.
{"formula": "MnVF6", "space_group": "P-1", "property": "refractive index and optical absorption", "method": {"name": "r²SCAN+U by independent particles, moved to HSE06's gap, without excitons, local fields, phonons or spin–orbit coupling", "program": "dft", "known_error": "We have no test on magnets, and in our tests on 54 other crystals with direct gaps over 1.2 eV, it missed the refractive index measured below the gap by 3% on average."}, "notes": ["In a magnet one shift for all transitions is crude, and those within an ion's own shell, which colour many such crystals, are missing.", "HSE06 can hold up moments and open a false gap in a compound that is really a metal, as many with one d electron or a mixed valence are.", "The onsets share the error of HSE06's gap. In our tests on 44 magnetic insulators of 3d metals, HSE06 missed the measured gap, mostly an edge of absorption, by 0.7 eV on average, and was usually too wide.", "The remaining notes are on the crystal's structure and ground state.", "The crystal's structure is within 0.1 Å of space group R-3.", "In our tests on five chlorides and bromides, the gap in r²SCAN with a U was up to 1.5 eV too narrow. We have tested no fluoride, whose gap may be several eV too narrow.", "r²SCAN+U can choose the wrong magnetic order, or give one to a crystal that really has none."], "values": {"refractive_index_at_long_wavelengths": 1.7, "electronic_permittivity": 2.9, "refractive_index_at_589_nm": 1.86, "refractive_index_at_589_nm_by_polarisation": {"at 45° from b": 1.66, "at 36° from a": 1.88, "at 47° from b": 2.01}, "birefringence_at_long_wavelengths": 0.149, "birefringence_at_589_nm": 0.35, "abbe_number": null, "onset_of_direct_absorption_at_1_per_μm_eV": 2.45, "onset_above_band_gap_eV": 0.02, "onset_of_direct_absorption_at_10_per_μm_eV": 2.5, "direct_absorption_at_589_nm_per_μm": 0, "efficiency_of_an_ideal_solar_cell_0.5_μm_thick_by_direct_absorption_percent": 12.2}, "structure": {"cell": {"a": 5.118, "b": 5.134, "c": 5.472, "alpha": 62.54, "beta": 62.11, "gamma": 60.4}, "sites": [["Mn", "1a", 0, 0, 0], ["V", "1h", 0.5, 0.5, 0.5], ["F", "2i", 0.1451, 0.733, 0.7368], ["F", "2i", 0.2704, 0.6183, 0.2642], ["F", "2i", 0.3885, 0.1507, 0.7319]], "relaxed_in": "r²SCAN+U (U = 1.7 eV on Mn and 1 eV on V)", "starting_structure": "a calculated one from the Alexandria database"}, "ground_state": {"method": "r²SCAN+U", "program": "dft", "energy_above_hull_meV_per_atom": 0, "magnetic_order": "antiferromagnetic"}, "notes_on_the_results": {"notes": ["Every transition is moved up by 1.19 eV, which makes the least direct gap 2.45 eV, as in HSE06. The band gap in HSE06 is 2.43 eV, and without phonons nothing is absorbed between the two.", "The transition across r²SCAN+U's least direct gap is forbidden or nearly so: its Kane energy 2|p|²/m is under 0.01 eV. No transition at that point up to 3.0 eV higher has a mean Kane energy of 1 eV. But absorption is strong just above that gap, so the transition across the least direct gap doesn't describe the edge.", "Some polarisation reaches 1 per μm at 2.45 eV, and each has done so by 3.34 eV. But they don't all reach it at once until 4.69 eV.", "Up to 9 eV, the mean ε₂, smoothed by 0.1 eV, has 5 peaks, of which the lowest in energy and the most prominent are 2.3 at 2.6 eV, 1.1 at 4.0 eV, 2.8 at 5.9 eV and 2.2 at 6.7 eV.", "The mean index rises by 0.4159 from 656 to 486 nm, for an Abbe number of 2.1, which doesn't count, since the crystal absorbs at or near those wavelengths.", "Sunlight (AM1.5G) offers 7.0 mA/cm² above the band gap of 2.43 eV, of which a film 500 nm thick on a mirror, with no reflection at its front, absorbs 6.2. With only the radiative loss of a perfect absorber with that gap, a film's efficiency would be 12.2%."]}, "run_times": {"this_property": ["HSE06 single point (16 atoms, 32 k-points, spin-polarised): 29 s on 16 vCPUs (AMD EPYC).", "r²SCAN+U single point with independent-particle optics (16 atoms, 192 k-points, 96-point k-mesh for the optics, 137 bands, k·p interpolation between the k-points, spin-polarised): 1.9 min on 16 vCPUs (AMD EPYC).", "r²SCAN+U single point with independent-particle optics (16 atoms, 192 k-points, 1 k-point for the optics, 41 empty bands, spin-polarised): 73 s on 16 vCPUs (AMD EPYC).", "Together these used 58 vCPU-minutes."]}}